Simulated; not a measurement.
{"formula": "Sr3Ir2In3", "space_group": "C2/m", "property": "Mössbauer parameters", "of": {"nucleus": "193Ir"}, "method": {"name": "r²SCAN", "program": "dft", "known_error": "These runs use's own PAW data, which differ from the ground state's."}, "notes": ["Spin–orbit coupling is left out, which can move the gradients at and beside Ir and In. In our tests it moved some heavy elements' by next to nothing, and Bi's in Bi₂Se₃ by over half."], "values": {"sites": {"Ir": {"isomer_shift_mm_per_s": 0.98, "quadrupole_splitting_mm_per_s": 2.42, "Vzz_1e21_V_per_m2": 15.5, "asymmetry": 0.29, "Vzz_axis": "at 83° to its shortest bond (to Ir)"}}}, "structure": {"cell": {"a": 18.316, "b": 4.462, "c": 5.613, "beta": 98.62}, "sites": [["Sr", "2a", 0, 0, 0], ["Sr", "4i", 0.1609, 0, 0.5564], ["Ir", "4i", 0.2235, 0, 0.0596], ["In", "2d", 0, 0.5, 0.5], ["In", "4i", 0.3636, 0, 0.9433]], "relaxed_in": "r²SCAN", "starting_structure": "a calculated one from the Alexandria database"}, "ground_state": {"method": "r²SCAN", "program": "dft", "energy_above_hull_meV_per_atom": 53, "magnetic_order": "none"}, "notes_on_the_results": {"notes": ["The parameters are for atoms at rest. Velocities are for the γ ray of 73 keV. The splitting has the sign of eQVzz, for the ground level's tabulated quadrupole moment Q of +751 mb (Stone, IAEA, INDC(NDS)-0833, 2021).", "By Löwdin's projections in the DFT code, Ir's d orbitals hold 8.09 electrons, and dxy + dx²−y² − (dxz + dyz)/2 − dz² is −0.35, with z along the axis of Vzz. These counts move charge from anions to cations, so they compare only between sites with like neighbours, and to about 0.03 electron. A positive imbalance makes Vzz more positive, but uneven p orbitals, which aren't counted, often outweigh it.", "The isomer shift is against Ir metal, from the density at the nucleus by a straight line that is fitted to the measured shifts of 7 sites. So few sites make the known error itself unsure, and five of them are complex ions, which we calculated in salts of our own choice."]}, "run_times": {"this_property": ["r²SCAN single point with electric field gradients (8 atoms, 1,920 k-points): 39 s on 16 vCPUs (Intel Xeon).", "r²SCAN single point with electric field gradients on a coarser k-mesh as a check (8 atoms, 900 k-points): 2.5 min on 4 vCPUs (Intel Xeon).", "r²SCAN single point (8 atoms, 392 k-points): 15 s on 16 vCPUs (Intel Xeon).", "Together these used 24 vCPU-minutes."]}}